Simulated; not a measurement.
{"formula": "Fe2Ni5Ir2", "space_group": "C2/m", "property": "Mössbauer parameters", "of": {"nucleus": "193Ir"}, "method": {"name": "r²SCAN", "program": "dft", "known_error": "These runs use the DFT code's usual PAW data, as the ground state did."}, "notes": ["The hyperfine field rests on the calculated magnetic order, leaves out its orbital and dipolar parts, which can be as large, and isn't given as a value. It has hardly been tested at this nucleus, and may be several times off.", "Spin–orbit coupling is left out, which can move the gradients at and beside Ir. In our tests it moved some heavy elements' by next to nothing, and Bi's in Bi₂Se₃ by over half.", "The gradients are those of the magnetic state, whose order, uneven filling of the orbitals or slight distortion can give a site a gradient or an asymmetry that the structure's symmetry forbids.", "The remaining notes are on the crystal's structure and ground state.", "r²SCAN puts the magnetic metals Cr, Fe and Co too low in energy beside many of their compounds, so one that has been made can seem unstable, most of all where that element is among its competing phases.", "r²SCAN can give a metal moments that are too large, or that the real one lacks, and can choose the wrong order."], "values": {"sites": {"Ir": {"isomer_shift_mm_per_s": 0.75, "quadrupole_splitting_mm_per_s": 1.06, "Vzz_1e21_V_per_m2": 6.55, "asymmetry": 0.57, "Vzz_axis": "along a", "contact_hyperfine_field_T": null}}}, "structure": {"cell": {"a": 13.275, "b": 2.617, "c": 6.342, "beta": 103.59}, "sites": [["Fe", "4i", 0.3439, 0, 0.0073], ["Ni", "2a", 0, 0, 0], ["Ni", "4i", 0.0713, 0, 0.6661], ["Ni", "4i", 0.4135, 0, 0.672], ["Ir", "4i", 0.2582, 0, 0.3231]], "relaxed_in": "r²SCAN", "starting_structure": "a calculated one from the Alexandria database"}, "ground_state": {"method": "r²SCAN", "program": "dft", "energy_above_hull_meV_per_atom": 94, "magnetic_order": "ferromagnetic"}, "notes_on_the_results": {"notes": ["The parameters are for atoms at rest. Velocities are for the γ ray of 73 keV. The splitting has the sign of eQVzz, for the ground level's tabulated quadrupole moment Q of +751 mb (Stone, IAEA, INDC(NDS)-0833, 2021).", "At Ir the calculation gives a contact hyperfine field of −75.4 T, counted as positive along the crystal's net spin moment.", "By Löwdin's projections in the DFT code, Ir's d orbitals hold 8.06 electrons, and dxy + dx²−y² − (dxz + dyz)/2 − dz² is −0.11, with z along the axis of Vzz. These counts move charge from anions to cations, so they compare only between sites with like neighbours, and to about 0.03 electron. A positive imbalance makes Vzz more positive, but uneven p orbitals, which aren't counted, often outweigh it.", "The isomer shift is against Ir metal, from the density at the nucleus by a straight line that is fitted to the measured shifts of 7 sites. So few sites make the known error itself unsure, and five of them are complex ions, which we calculated in salts of our own choice."]}, "run_times": {"this_property": ["r²SCAN single point with electric field gradients (9 atoms, 4,480 k-points, spin-polarised): 6.8 min on 16 vCPUs (Intel Xeon).", "r²SCAN single point with electric field gradients on a coarser k-mesh as a check (9 atoms, 1,800 k-points, spin-polarised): 3.0 min on 16 vCPUs (Intel Xeon).", "r²SCAN single point (9 atoms, 960 k-points, spin-polarised): 2.0 min on 16 vCPUs (Intel Xeon).", "Together these used 3.2 vCPU-hours."]}}